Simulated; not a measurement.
{"formula": "Mg4Ag", "space_group": "R-3m", "property": "orbital make-up of the electronic states", "method": {"name": "r²SCAN, with Löwdin's projections of the states", "program": "our DFT code", "known_error": "In our tests on 61 crystals, our DFT code and VASP agreed within 0.05 eV on a centre and 1 point on a share nine times in ten, but another choice of orbitals often changes a share by 10 to 60% of itself, and typically moves a centre by 0.1 eV, or by 0.3 for an early metal's d and 0.7 for a metal's p."}, "notes": ["Our DFT code projects the states on free atoms' orbitals, made orthogonal by Löwdin's method, and our own script averages over energy, so counts and shares are approximate.", "A shell's centre is the mean energy of the middle 80% of its filled states, over all its element's atoms, and its marks are the means around their 10% and 90% points. Its count includes its share of the bonds, so a formally empty shell has one too.", "Energies are from the Fermi level, and states are counted down to −12 eV. A shell may have gaps between its marks, so its centre is a mean and needn't be a level. Weight in a distant band can pull a mark far out, and the centre too.", "Densities of states are of both spins, and are converged to about 5%, except beside narrow peaks and in dips. Those at the Fermi level are averaged over about 0.1 eV, so beside a steep edge they take in its tail.", "The remaining notes are on the crystal's structure and ground state.", "Another structure of this formula, one from Alexandria in space group I4/m, lies 60 meV per atom below the crystal."], "caution": "Some of these results are doubtful; see the notes after them.", "values": {"filled_shells": {"Ag 4d": {"electrons_per_atom": 9.9, "centre_eV": -5.22, "lower_mark_eV": -5.9, "upper_mark_eV": -4.3}}, "states_at_the_fermi_level_per_eV_per_atom": 0.39, "mean_states_per_eV_per_atom_in_ranges_from_the_fermi_level": {"−1.5 to 0 eV": 0.34, "−0.3 to 0 eV": 0.36, "0 to 0.3 eV": 0.4, "0 to 1.5 eV": 0.39}, "shares_at_the_fermi_level_percent": {"Ag 4d": 2, "the rest": 98}, "states_at_the_fermi_level_per_eV_per_atom_of_its_element": {"Ag 4d": 0.032}}, "structure": {"cell": {"a": 3.133, "c": 37.052}, "sites": [["Mg", "6c", 0, 0, 0.2019], ["Mg", "6c", 0, 0, 0.3941], ["Ag", "3a", 0, 0, 0]], "relaxed_in": "r²SCAN", "starting_structure": "a calculated one from the Alexandria database"}, "ground_state": {"method": "r²SCAN", "program": "our DFT code", "energy_above_hull_meV_per_atom": 96, "magnetic_order": "none"}, "notes_on_the_results": {"notes": ["Within 1.5 eV of the Fermi level the density of states, per eV and atom and averaged over about 0.1 eV, is highest (0.42) at +0.75 eV. Within 1.5 eV of the Fermi level it is lowest (0.30) at −0.70 eV.", "The rest of the states lies in shells that aren't named, such as most elements' outer s, or in no orbital, as between the atoms. At the Fermi level it is so large that the named shells are a poor description. Most metals' empty p shells aren't projected on, so their neighbours' counts and shares take in part of that weight."]}, "run_times": {"this_property": ["Our DFT code, r²SCAN single point with density of states (5 atoms, 13×13×13 k-mesh, 24×24×24 k-mesh for the density of states): 30 s on 16 vCPUs (Intel Xeon)."]}}